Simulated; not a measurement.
{"formula": "LiTl2AgSe4", "space_group": "I-4", "property": "spin–orbit splittings at the band edges", "method": {"name": "r²SCAN with spin–orbit coupling", "program": "dft", "known_error": "In our tests on 11 semiconductors with no atom heavier than tellurium, r²SCAN's split-off energies were typically 5% under the measured ones (in Carrier and Wei, arXiv:cond-mat/0403409), while its gaps are usually too narrow, and its spin splittings have had only one test against measurement (Sakano et al., arXiv:1205.3005)."}, "notes": ["The bands, and so the gap, were made self-consistent with spin–orbit coupling, with no atom moved.", "The remaining notes are on the crystal's structure and ground state.", "r²SCAN+rVV10 puts Cu's and Ag's filled d levels too high, so such a compound's gap is typically 0.6 to 1.1 eV too narrow, and can close."], "caution": "Some of these results are doubtful; see the notes after them.", "structure": {"cell": {"a": 6.063, "c": 12.073}, "sites": [["Li", "2a", 0, 0, 0], ["Tl", "2b", 0, 0, 0.5], ["Tl", "2c", 0, 0.5, 0.25], ["Ag", "2d", 0, 0.5, 0.75], ["Se", "8g", 0.2364, 0.2431, 0.8782]], "relaxed_in": "r²SCAN+rVV10", "starting_structure": "a calculated one, made by putting other elements into a structure from the Materials Project or the Crystallography Open Database and relaxing it with the learned potential PET-OMat"}, "values": {"r²SCAN_gap_without_the_coupling_eV": 0.39, "r²SCAN_gap_with_the_coupling_eV": 0.31, "valence_top_at": "Γ", "conduction_bottom_at": "Γ", "valence_split_off_energy_eV": 0.25, "valence_spin_splitting_meV": 0, "valence_spin_splitting_coefficient_α_eV_Å": 0.09, "conduction_spin_splitting_meV": 0, "conduction_spin_splitting_coefficient_α_eV_Å": 0.15}, "ground_state": {"method": "r²SCAN+rVV10", "program": "dft", "energy_above_hull_meV_per_atom": 18, "magnetic_order": "none"}, "notes_on_the_results": {"notes": ["r²SCAN's gap with the coupling, 0.31 eV, is well under HSE06's with spin–orbit coupling, 0.75, which can make the spin splittings many times too large.", "Without the coupling, the valence edge at Γ has three levels within 25 meV. With it, the second pair of levels there lies 14 meV lower than the first, and the third 256 meV lower. That fits one threefold level which the crystal field has split, with a split-off energy of 248 meV, though the levels' orbitals weren't examined.", "Without the coupling, the conduction edge isn't a threefold level that lies clear of the other bands, so it gets no split-off energy.", "Spins at the valence edge: the band's two branches lie within 1 meV of each other. Near Γ they part by 2αk, with a linear coefficient α of 0.09 eV Å across [0 0 1] and next to nothing along it. The two branches carry next to no spin. What they have is about 3% of a full spin, and its share on one axis, 50%, doesn't count.", "Spins at the conduction edge: the band's two branches lie within 1 meV of each other. Near Γ they part by 2αk, with a linear coefficient α of 0.15 eV Å across [0 0 1] and next to nothing along it. The spins turn the opposite way to k as k goes round the point, in Dresselhaus's pattern. Their component along any one axis makes up at most 50% of their squared length, with each direction of k weighted by its splitting squared. Rashba's pattern makes up 0% of the spins' squared length, with the same weights."]}, "run_times": {"this_property": ["r²SCAN single point, 2 runs (8 atoms): 15 s (4×4×4 k-mesh) and 25 s (200 k-points) on 4 vCPUs (Intel Xeon).", "r²SCAN single point with band energies, 2 runs (8 atoms, 5×5×5 k-mesh): 8 s (bands at 3 k-points) and 54 s (bands at 97 k-points) on 4 vCPUs (Intel Xeon).", "r²SCAN+SOC single point with band energies (8 atoms, 75 k-points, with a search for the band edges over many further k-points): 58 s on 16 vCPUs (Intel Xeon).", "Together these used 22 vCPU-minutes."]}}